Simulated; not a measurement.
{"formula": "CaFeV(P2O7)2", "space_group": "P1", "property": "magnetic ground state among collinear orders", "method": {"name": "r²SCAN+U (U = 2.5 eV on Fe and 1 eV on V)", "program": "dft", "known_error": "On oxides and halides with a U in our tests, it told rightly whether a magnet has a net moment or is an antiferromagnet in 158 of 184, missed measured ordered moments by 0.3 μB on average, and gave an order to 10 of 11 that really have none. Its competing phases and elements may have used any of our builds. Put on one zero, their energies agreed within 0.13 meV per atom in nine of ten, but about one magnetic run in fifty ended in another state."}, "notes": ["The moments are spins alone, and a site's is that within a sphere whose radius is about 0.4 of its atom's shortest bond.", "A label such as O2 counts that element's sites, in the structure's order.", "In our tests on oxides, the gap in r²SCAN with a U missed measured ones by 0.5 eV on average, and was about as often too wide as too narrow."], "caution": "Some of these results are doubtful; see the notes after them.", "structure": {"cell": {"a": 4.835, "b": 7.156, "c": 7.981, "alpha": 89.87, "beta": 89.5, "gamma": 72.67}, "sites": [["Ca", "1a", -0.0031, -0.0028, 0.0043], ["Fe", "1a", 0.5705, 0.4806, 0.0793], ["V", "1a", 0.0146, 0.0104, 0.5669], ["P", "1a", 0.0145, 0.6218, 0.836], ["P", "1a", 0.1871, 0.2522, 0.2711], ["P", "1a", 0.4065, 0.2356, 0.763], ["P", "1a", 0.5747, 0.8566, 0.3352], ["O", "1a", 0.0691, 0.2383, 0.4427], ["O", "1a", 0.1821, 0.6465, 0.9945], ["O", "1a", 0.1963, 0.1112, 0.7712], ["O", "1a", 0.2243, 0.4569, 0.7224], ["O", "1a", 0.3692, 0.0272, 0.2138], ["O", "1a", 0.3845, 0.3785, 0.2614], ["O", "1a", 0.4031, 0.8477, 0.4924], ["O", "1a", 0.5446, 0.235, 0.9353], ["O", "1a", 0.6256, 0.1777, 0.6243], ["O", "1a", 0.638, 0.681, 0.2215], ["O", "1a", 0.7466, 0.5644, 0.8777], ["O", "1a", 0.8468, 0.9179, 0.3616], ["O", "1a", 0.9602, 0.2911, 0.1321], ["O", "1a", 0.9462, 0.8155, 0.7438]], "relaxed_in": "r²SCAN+U (U = 2.5 eV on Fe and 1 eV on V)", "starting_structure": "a calculated one from the Materials Project"}, "values": {"magnetic_order": "ferrimagnetic", "kind_of_order_is_decided_in_this_method": false, "net_moment_μB_per_formula_unit": 3.0, "magnetisation_T": 0.13, "site_moments_μB": {"Fe": 4.04, "V": -1.54, "O2": 0.06, "O6": 0.08, "O8": 0.05, "O10": 0.08, "O11": 0.07, "O13": 0.06}, "list_of_orders": [{"order": "the ground state's order (spins opposed in none of the Fe–Fe pairs at 4.84 Å, all of the Fe–V pairs at 5.18 Å, all at 5.32 Å and all at 5.53 Å)", "energy_meV_per_magnetic_atom": -3.5}, {"order": "spins opposed in all of the Fe–Fe pairs at 4.84 Å, all of the Fe–V pairs at 5.18 Å, all at 5.32 Å and none at 5.53 Å", "energy_meV_per_magnetic_atom": -3.3}, {"order": "spins opposed in all of the Fe–Fe pairs at 4.84 Å, all of the Fe–V pairs at 5.18 Å, all at 5.32 Å and all at 5.53 Å", "energy_meV_per_magnetic_atom": -3.2}, {"order": "parallel spins", "energy_meV_per_magnetic_atom": 0}]}, "ground_state": {"method": "r²SCAN+U", "program": "dft", "energy_above_hull_meV_per_atom": 19}, "notes_on_the_results": {"notes": ["By their coarse meshes of k-points, the list's energies can be several meV off.", "The magnetic order is undecided, since the lowest states are too close to rank with confidence. One of them has opposed spins and no net moment, and the values are for another. Spins are parallel out to 4.84 Å, and opposed in all of the Fe–V pairs at 5.18 Å and in all at 5.32 Å.", "This is the lowest state found from 17 collinear starts. The list's distances and energies, per Fe or V atom, are from rougher runs with fewer k-points, on the structure relaxed from parallel spins. With the full k-points, and relaxed only where that promised a gain, this state lies 3.5 meV per Fe or V atom below parallel spins. Relaxing this order promised next to no gain, so its structure is the one to which the parallel start relaxed. The list leaves out further states, from −2.9 up.", "The electrons with a U may settle in several states, and this is the lowest that a search found in this cell."]}}